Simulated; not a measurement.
{"formula": "CsScMo2O8", "space_group": "P-3m1", "property": "point defect", "of": {"defect": "Mg on Sc's site"}, "method": {"name": "r²SCAN supercell at one k-point, searched from several starting structures in PBEsol, relaxed in VASP, given its energies by single points in our DFT code, corrected for its size, and set against HSE06's band edges", "program": "VASP 6.6.1 for the supercells' structures, with our DFT code for their energies, our DFT code for the band edges and the permittivity, and pydefect 0.10.1 for the correction", "known_error": "Twenty-four acceptors' levels were 0.26 eV from measured ones on average, and mostly too deep, and localised holes were up to 0.8 eV too deep; formation energies were 0.5 eV off for Schottky and Frenkel pairs, nearly all in halides, and a like calculation of neutral oxygen vacancies was 0.8 eV off. All those tests but the oxygen vacancies' had VASP's energies for the supercells, and not our DFT code's. The cells weren't relaxed again in our DFT code, which would usually change the energies only slightly. A capture's relaxation and emission peak are more sensitive to that."}, "notes": ["Charges from +1 to −1 were calculated, in a supercell of 48 atoms whose images lie 10.0 Å apart. There, at one mean-value k-point, away from Γ, VASP relaxed nine defect structures with PBEsol, and then, with r²SCAN, the best at each charge that the defect held. A relaxation stops, often at its first step in the second functional, once it is predicted to gain under 4 meV more in the first or 8 meV in the second, and that gain is counted. One that runs out of steps may have up to 50 meV left. The size correction (after Kumagai and Oba) uses a static permittivity of 5.5 to 8.4 by axis.", "Only the nearest neighbours are listed, so longer bonds may be left out. In such a compound of Mo, HSE06's gap may be too wide as well as too narrow, and the levels' depths err with it. The edges' error also passes into the formation energies of charged states, and of those with a shallow or localised carrier.", "The remaining notes are on the crystal's structure and ground state.", "In a wide-gap oxide of Ti, V, Nb, Ta, Mo or W, the gap in r²SCAN is typically 0 to 15% below the measured edge of absorption, by our tests."], "caution": "Some of these results are doubtful; see the notes after them.", "structure": {"cell": {"a": 5.837, "c": 8.083}, "sites": [["Cs", "1a", 0, 0, 0], ["Sc", "1b", 0, 0, 0.5], ["Mo", "2d", "1/3", "2/3", 0.2777], ["O", "2d", "1/3", "2/3", 0.0646], ["O", "6i", 0.1662, 0.8338, 0.3464]], "relaxed_in": "r²SCAN", "starting_structure": "a calculated one from the Materials Cloud three-dimensional crystals database, as copied in the data set Massive Atomic Diversity"}, "values": {"host_band_gap_eV": 5.21, "stable_charges": [0, -1], "further_charges_may_be_stable": true, "transition_levels": [{"charges": "0/-1", "above_valence_band_eV": 1.38, "below_conduction_band_eV": 3.82, "kind": "hole localised at the defect"}], "formation_energy_with_fermi_level_at_valence_band_top_eV": {"+1": null, "0": 1.91, "-1": 3.29}, "formation_energy_with_fermi_level_in_mid_gap_eV": 0.68, "growth_for_these_energies": {"favours_the_defect": "most", "chemical_potentials_from_elements_at_0_K_eV": {"Mg": -5.48, "Sc": -8.63}, "in_equilibrium_with": ["O₂ gas at 1000 K and 1 bar", "solid Cs₂Mo₃O₁₀ from the Materials Project", "solid MgMoO₄ from the Materials Project", "solid Cs₂Mg₂Mo₃O₁₂ from the Materials Project"]}, "unpaired_electrons": {"0": 1, "-1": 0}, "capture_of_a_carrier": {"charge_before": 0, "captures": "electron", "zero_phonon_line_eV": 3.82, "relaxation_energy_eV": 0.87, "mean_phonon_energy_meV": 71, "huang_rhys_factor": null, "classical_barrier_to_nonradiative_capture_eV": 2.52, "emission_peak_if_radiative_eV": 2.96, "emission_width_at_300_K_eV": 0.62}}, "ground_state": {"method": "r²SCAN", "program": "our DFT code", "energy_above_hull_meV_per_atom": 0, "magnetic_order": "none"}, "notes_on_the_results": {"notes": ["Aligned by the mean electrostatic potential, HSE06's valence-band top lies 0.69 eV below r²SCAN's, and its conduction-band bottom 0.39 eV above r²SCAN's, whose gap is 4.13 eV with the supercell's settings. Unless it is said below, a deep level stays put while those edges move, so its depth changes by that edge's shift.", "The formation energies and levels are from single points in our DFT code with r²SCAN, at the same k-point, on the structures that VASP relaxed: the perfect cell's and the defect's at charges of +1, 0 and −1, and also as the trapped hole distorts it. The elements' energies are our DFT code's too, as the chemical potentials are. The structures, the spins, the orbitals that decide which states count and the relaxation that follows a capture are VASP's. So are r²SCAN's own gap and band edges above, and the energy by which the perfect crystal traps a carrier, which therefore compares only roughly with the energies here.", "At the level (0/−1) the hole is localised on and around one O (one with 1 Cs, 1 Mg and 1 Mo neighbours). Its energy is taken from the orbital that it empties, in the distorted cell with that orbital filled, since r²SCAN would spread it out, and moves with the valence-band top from r²SCAN to HSE06. It isn't known whether the defect can turn positive, since no starting structure put a second hole into the first one's distortion.", "At a charge of −1, it has 6 O at 2.08 Å, where Sc had 6 O at 2.09 Å. At a charge of 0 the defect has the localised hole. 54% of its orbital is on one O, with 31% on another O nearby. The first O's bond to Mo, of 1.75 Å, lengthens by 0.06 Å, its bond to Mg, of 2.08 Å, lengthens by 0.10 Å, and its bond to Cs, of 3.23 Å, lengthens by 0.22 Å.", "At a charge of +1 it or the atoms near it can rearrange, but the best such structure that was found didn't come out stable: it has 6 O at 1.95 to 2.16 Å, where Sc had 6 O at 2.09 Å, and lies 0.4 Å off the site, and 2 O atoms have moved 0.7 to 0.8 Å off their sites, and two O have formed a bond of 1.46 Å.", "At a charge of 0 the defect can capture an electron from the conduction-band bottom, which frees 3.82 eV. The atoms then move, by 4.7 amu^½ Å in mass-weighted distance, and give 0.87 eV to phonons, so the emission peaks at 2.96 eV. Of that relaxation, 0.33 eV is the correction for the cell's size, mostly for the ions' polarisation beyond it. The motion and its forces are only those within the cell. By the forces that set off that motion, the phonons' mean energy is 71 meV, and so the Huang–Rhys factor is 12. That makes the band 0.59 eV wide at half its height in the cold, and 0.62 eV at 300 K. The two states' parabolas cross 2.5 eV up, which is the classical barrier to capture without light. Any error in HSE06's gap passes into these energies. Stiff modes rule the phonons' mean energy, and far softer ones the atoms' motion, so that Huang–Rhys factor can't be trusted. The electron is taken from its band's edge, though by this method it first traps itself in this crystal, by 0.50 eV, which would lower the zero-phonon line by as much. In our tests in GaN, this method's emission peaks were 0.15 to 0.9 eV too low.", "By this method a hole also traps itself in the perfect crystal, by 0.67 eV, so no more than the rest of its depth binds it to the defect.", "O₂ is taken as no richer than at 1000 K and 1 bar, and all else is at 0 K. With the Fermi level less than 1.92 eV below the conduction-band bottom its energy is below zero, so it would form until it had pushed the Fermi level back.", "With two or more holes, this defect may have a lower structure than the search found, since two O atoms can then bond, and not every pair was tried. So the values that this is likeliest to change aren't given, and the others are for the structures that were found."]}, "run_times": {"this_property": ["Our DFT code, r²SCAN single point (12 atoms, 48 k-points): 6 s on 4 vCPUs (AMD EPYC).", "Our DFT code, HSE06 single point (12 atoms, 36 k-points): 18 s on 16 vCPUs (AMD EPYC).", "Our DFT code, r²SCAN single point with band energies (12 atoms, 100 k-points, bands at 4 k-points): 7 s on 4 vCPUs (AMD EPYC).", "Our DFT code, r²SCAN DFPT Γ-point phonons, permittivity and Born charges with their ground state (12 atoms, 48 k-points, further k-points of its own for the field's response): 25 s on 16 vCPUs (AMD EPYC).", "pydefect, finite-size charge corrections, 15 runs: 2 to 3 s each on 4 vCPUs (AMD EPYC), summing to 33 s.", "Our DFT code, r²SCAN single point, 5 runs (48 atoms, 1 k-point): from 22 s (charged cell) to 53 s (spin-polarised) on 4 vCPUs (Intel Xeon), summing to 2.5 min.", "Our DFT code, r²SCAN single point with band energies (12 atoms, 100 k-points, bands at 14 k-points): 12 s on 4 vCPUs (Intel Xeon).", "Its runs, timed or not, include those on the perfect crystal, and any on an element, but not those behind its hull of competing phases."]}}